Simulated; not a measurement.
{"reaction": "[Bi(C₂H₅NO₂)(OH)(H₂O)₃]²⁺ + C₂H₄NO₂⁻ ⇌ [Bi(C₂H₄NO₂)₂(H₂O)₄]⁺", "what": "Binding of C₂H₄NO₂⁻, to give Bi(III) with 2 × glycinate, at a net charge of +1", "ligand": {"name": "glycinate", "as_a_neutral_molecule": "C₂H₅NO₂", "SMILES_without_its_movable_protons,_and_with_its_donors_numbered": "[NH2:1]CC([O-:2])=[O:3]"}, "about": "An equilibrium in water at 25 °C and infinite dilution, of the sort that decides what wet etches, cleans and polishes dissolve and keep in solution. A complex here has one central atom, and is given in its lowest form found, with whatever number of bound waters that has. Ions and ligands are crossed to fill series, so many of these species would really precipitate, polymerise or react further, or form too slowly to be seen, and none of that is considered.", "series": ["Binding of C₂H₄NO₂⁻, to give M(III) with 2 × glycinate, at a net charge of +1", "Binding of L, with a charge of −1, to give Bi(III) with 2 × L, at a net charge of +1", "Binding of C₂H₄NO₂⁻, to give Bi(III) with n × glycinate, at a net charge of +3 − n"], "method": {"solvent": "There are two models of the water, both inside a continuum. The fuller one gives each solute 12 explicit outer waters, beyond any that are bound to its centre. The other has no outer waters. The continuum has no hydrogen bonds, and hydrates small or highly charged ions too weakly, so without outer waters a reaction that neutralises charge is often too favourable by many powers of ten.", "structures": "The learned potential OrbMol-v2, with a cheap continuum and corrections from DFT, searched the number of bound waters, the donors, the protons' places, the shape and the conformation. The lowest forms were then relaxed in B3LYP-D4 by PySCF, in C-PCM water with SMD's radii, with def2-SVP on H to F, def2-TZVP on heavier atoms (less the main groups' f functions), and diffuse functions on N, chalcogens and halogens. They were ranked by their free energy in ωB97M-V, the main method, less 8 kJ/mol for each bound water, which is our estimate of its gain from outer waters. The lowest was given outer waters, as were any close second and any likely form with one or two more bound waters, which may last only among outer ones. The lowest of those was then taken, by that method and the potential's vibrations, or by DFT's own where those were in doubt. It's used in every method. The model with no outer waters uses the form from which that cluster was begun, which needn't be its own lowest. Except under its clusters, a species is described below as it is with no outer waters.", "outer_waters": "The learned potential searched about 250 arrangements of the outer waters on that form, and B3LYP-D4 relaxed the whole of the likeliest cluster in which the solute keeps its protons and ligands. Its vibrations are from one-sided differences of DFT's forces, less the potential's estimate of their anharmonic error. A solute X has the chemical potential of X(H₂O)₁₂, less that of (H₂O)₁₂ at a twelfth of the liquid's concentration. One minimum so stands for the liquid's many arrangements. Bound waters may come off as it relaxes, which leaves more than 12 outer ones, and those further ones are subtracted at water's own chemical potential. The solute's conformation isn't searched again among the waters, so it may keep an inner hydrogen bond that they would really open. A free ligand, or an ion with only water's ligands, usually has the mean of two or three independent searches. Any CCSD(T) value with outer waters is ωB97M-V's, plus what CCSD(T) changes in the reaction without them, in which each proton is for this counted as H₃O⁺ less H₂O. There is none if a species has another form among the waters.", "free_energies": "All methods share the terms for nuclear motion: a rigid rotor with B3LYP-D4's unscaled harmonic vibrations, from differences of its forces, with Grimme's free-rotor entropy for modes under about 100 cm⁻¹. Small imaginary wavenumbers, which waters' nearly free turns often give, count as real. The terms include the spin's multiplicity and the symmetry number, which for a complex and its clusters is that of its donors on the nearest ideal polyhedron, halved if it's chiral and its ligand isn't. A linear complex has the whole molecule's, if that is larger. Other forms, conformers and orbital degeneracy aren't counted. Solutes are at 1 mol/L, and water is the pure liquid.", "energies": "Final energies are single points by PySCF, in the def2-TZVPD basis with density fitting, in SMD's continuum of water at 25 °C, with SMD18's radii for Br and I and at least 2 Å for each metal. Elements past Kr have def2's scalar-relativistic core potentials, and there is no other relativity, no spin–orbit coupling and no counterpoise correction. The second continuum is C-PCM, with 1.2 times the van der Waals radii (1.32 Å for H, and at least 2.4 Å for metals) and no surface tensions. The values in a vacuum are on the same structures. There most ions with two or more negative charges don't bind their last electrons, which only the basis holds in.", "water": "With outer waters, a water molecule's chemical potential is the step from (H₂O)₁₂ to (H₂O)₁₃, by the means of about 16 searches of each. Without them, it's that of one molecule in the continuum, at 55.34 mol/L.", "properties": "Charges, spins and Wiberg's bond orders are of ωB97M-V's orbitals in SMD, in intrinsic atomic orbitals that are built on the free atoms' Hartree–Fock orbitals. The frontier levels are that calculation's too, where the lowest empty one is often a diffuse state, and the dipole is about the centre of mass.", "tests": "Of 464 species that were searched again with twice the starts, 13 came out over 14 kJ/mol lower with outer waters, which is 2.5 powers of ten in a constant, and 13 as much higher. The largest fall was 25 kJ/mol. Of 925 searches of outer waters on ions that had several, 1 ended over 25 kJ/mol above their middle one, or the lower of two. Such a stray is left out, but wouldn't be noticed in a complex with a ligand, which nearly always has only one. In 189 reactions with no outer waters, ωB97M-V/def2-QZVPPD was 2.9 kJ/mol from the main method on average (4.2% of their free energies' mean size). In 189 reactions with no outer waters, ωB97M-V by Psi4 was 0.9 kJ/mol from the main method on average (1.3% of their free energies' mean size).", "runs": "The runs below include those on rival forms, whose warnings needn't apply to the forms that are used."}, "results": [{"model": "with 12 outer waters", "equation": "[Bi(C₂H₅NO₂)(OH)(H₂O)₃]²⁺ + C₂H₄NO₂⁻ ⇌ [Bi(C₂H₄NO₂)₂(H₂O)₄]⁺", "known_error": "Against 553 binding constants that were measured, or follow from measured constants, ωB97M-V's values with 12 outer waters were 2.5 powers of ten off on average (50% of their mean size), with a mean error of +1.8. The other methods' average misses were: PBE0-D3(BJ) 3.3, r²SCAN-D4 2.9, CCSD(T) 2.5 (on 131). Between like-charged cases that differ only in the ion or the ligand, the 2741 changes were off by 67% of their measured mean size, and 92% of the 1754 of a power of ten or more had the right sign. Within one oxidation state, the 2708 changes were off by 67% of their measured mean size, and 92% of the 1736 of a power of ten or more had the right sign. The check of ωB97M-V, whose marks were 2 powers of ten, 50% and 85%, was missed. For the 172 with a ligand that we class, like this one, as binding by two donors, the mean error was +2.3, with a standard deviation of 1.8. For the 137 with this case's charges, the mean error was +1.3, with a standard deviation of 2.0. For the 3 with this ion, the mean error was +3.4. For the 20 with this ligand, the mean error was +0.5, with a standard deviation of 1.9.", "scatter": "Independent searches of one solute's outer waters scatter by about 6 kJ/mol, which here is a standard deviation of about 1.5 in the value.", "log₁₀ K of binding": {"ωB97M-V": 8.4, "PBE0-D3(BJ)": 7.7, "r²SCAN-D4": 6.5}, "agreement": "The 3 methods agree in sign, and span 1.9, or 23% of ωB97M-V's value. They share the structures and the model of the water, whose errors aren't in that spread."}, {"model": "with no outer waters", "equation": "[Bi(C₂H₅NO₂)(OH)(H₂O)₃]²⁺ + C₂H₄NO₂⁻ ⇌ [Bi(C₂H₄NO₂)₂(H₂O)₃]⁺ + H₂O", "known_error": "Against 553 binding constants that were measured, or follow from measured constants, ωB97M-V's values with no outer waters were 9.3 powers of ten off on average (185% of their mean size), with a mean error of +9.3. The other methods' average misses were: PBE0-D3(BJ) 10.0, r²SCAN-D4 10.1, LC-ωPBE-D3(BJ) 10.4, CCSD(T) 9.1 (on 188). Between like-charged cases that differ only in the ion or the ligand, the 2741 changes were off by 121% of their measured mean size, and 93% of the 1754 of a power of ten or more had the right sign. Within one oxidation state, the 2708 changes were off by 120% of their measured mean size, and 93% of the 1736 of a power of ten or more had the right sign. The check of ωB97M-V, whose marks were 2 powers of ten, 50% and 85%, was missed. For the 172 with a ligand that we class, like this one, as binding by two donors, the mean error was +9.8, with a standard deviation of 4.6. For the 137 with this case's charges, the mean error was +7.7, with a standard deviation of 4.2. For the 3 with this ion, the mean error was +9.9. For the 20 with this ligand, the mean error was +7.0, with a standard deviation of 3.0.", "log₁₀ K of binding": {"ωB97M-V": 13.4, "PBE0-D3(BJ)": 14.7, "r²SCAN-D4": 12.9, "LC-ωPBE-D3(BJ)": 14.6}, "agreement": "The 4 methods agree in sign, and span 1.8, or 13% of ωB97M-V's value. They share the structures and the model of the water, whose errors aren't in that spread.", "in_another_continuum": {"ωB97M-V in C-PCM": 20.8}}], "free_energy's_parts_kJ_per_mol": {"ωB97M-V energy in a vacuum": -813.2, "ωB97M-V SMD solvation": 715.9, "B3LYP-D4 nuclear motion, with spin and symmetry": 20.7, "total with no outer waters": -76.5, "ωB97M-V change to the model with outer waters": 28.3, "total with 12 outer waters": -48.2}, "species": [{"species": "[Bi(C₂H₅NO₂)(OH)(H₂O)₃]²⁺", "spin": "singlet", "coordination_number": 6, "shape": "distorted pentagonal pyramidal", "opposite_each_other": ["H₂O and H₂O", "H₂O and carboxyl O of C₂H₅NO₂"], "bonds_to_the_centre": [{"donor": "carboxyl O of C₂H₅NO₂", "B3LYP-D4_lengths_Å": [2.476, 2.559], "ωB97M-V_bond_orders": [0.26, 0.21]}, {"donor": "OH", "B3LYP-D4_lengths_Å": [2.112], "ωB97M-V_bond_orders": [0.74]}, {"donor": "H₂O", "B3LYP-D4_lengths_Å": [2.498, 2.515, 2.517], "ωB97M-V_bond_orders": [0.24, 0.23, 0.23]}], "ωB97M-V_charges_e": {"Bi": 1.79, "C₂H₅NO₂": 0.32, "H₂O, on average": 0.14, "OH": -0.53}, "the_ligands'_movable_protons_are_on": {"amine N": 1}, "most_positive_proton": {"on": "O", "ωB97M-V_charge_e": 0.435, "B3LYP-D4_bond_length_Å": 0.973}, "ωB97M-V_levels_eV": {"highest filled": -10.741, "lowest empty": 0.558}, "ωB97M-V_dipole_D": 14.94, "ωB97M-V_SMD_solvation_energy_kJ_per_mol": -868.0, "B3LYP-D4_zero_point_energy_kJ_per_mol": 440.4, "symmetry_number": 1, "searched": {"relaxations by the learned potential": 704, "constitutions ranked by DFT": 117, "forms that DFT began to relax": 31}, "other_forms": [{"form": "[Bi(C₂H₄NO₂)(H₂O)₅]²⁺", "spin": "singlet", "shape": "pentagonal bipyramidal", "donors": {"amine N of C₂H₄NO₂": 1, "carboxyl O of C₂H₄NO₂": 1, "H₂O": 5}, "free_energy_above_it_with_no_outer_waters_kJ_per_mol": {"ωB97M-V": 10.5, "PBE0-D3(BJ)": 7.3, "r²SCAN-D4": 13.7, "LC-ωPBE-D3(BJ)": 10.8}}, {"form": "[Bi(C₂H₅NO₂)(OH)(H₂O)₃]²⁺", "spin": "singlet", "shape": "square pyramidal", "donors": {"carboxyl O of C₂H₅NO₂": 1, "OH": 1, "H₂O": 3}, "the_ligands'_movable_protons_are_on": {"amine N": 1}, "free_energy_above_it_with_no_outer_waters_kJ_per_mol": {"ωB97M-V": 8.2, "PBE0-D3(BJ)": 2.9, "r²SCAN-D4": 7.8, "LC-ωPBE-D3(BJ)": 5.0}}], "forms_compared_with_outer_waters": {"about": "Each is from its own search, and as DFT left it. Their free energies are by ωB97M-V and the learned potential's vibrations, and are unsure by about 10 kJ/mol. ", "forms": [{"form": "[Bi(C₂H₅NO₂)(OH)(H₂O)₃]²⁺", "spin": "singlet", "shape": "pentagonal pyramidal", "donors": {"carboxyl O of C₂H₅NO₂": 2, "H₂O": 3, "OH": 1}, "the_ligands'_movable_protons_are_on": {"amine N": 1}, "free_energy_kJ_per_mol": 0}, {"form": "[Bi(C₂H₄NO₂)(H₂O)₆]²⁺", "spin": "singlet", "shape": "square antiprismatic", "donors": {"amine N of C₂H₄NO₂": 1, "carboxyl O of C₂H₄NO₂": 1, "H₂O": 6}, "free_energy_kJ_per_mol": 3}, {"form": "[Bi(C₂H₄NO₂)(H₂O)₅]²⁺", "spin": "singlet", "shape": "pentagonal bipyramidal", "donors": {"amine N of C₂H₄NO₂": 1, "carboxyl O of C₂H₄NO₂": 1, "H₂O": 5}, "free_energy_kJ_per_mol": 3}]}, "its_clusters_with_outer_waters": [{"hydrogen_bonds_given_to_the_outer_waters": 10, "hydrogen_bonds_taken_from_them": 4, "ωB97M-V_charge_on_them_e": 0.46, "B3LYP-D4_bonds_to_the_centre_Å": {"carboxyl O of C₂H₅NO₂": [2.499, 2.722], "OH": [2.147], "H₂O": [2.401, 2.412, 2.507]}, "ωB97M-V_chemical_potential_less_that_with_no_outer_waters_kJ_per_mol": -22.6}]}, {"species": "C₂H₄NO₂⁻", "spin": "singlet", "most_positive_proton": {"on": "N", "ωB97M-V_charge_e": 0.298, "B3LYP-D4_bond_length_Å": 1.021}, "ωB97M-V_most_negative_donor's_charge_e": -0.8, "ωB97M-V_levels_eV": {"highest filled": -9.152, "lowest empty": 1.204}, "ωB97M-V_dipole_D": 8.14, "ωB97M-V_SMD_solvation_energy_kJ_per_mol": -314.9, "B3LYP-D4_zero_point_energy_kJ_per_mol": 174.2, "symmetry_number": 1, "searched": {"relaxations by the learned potential": 132, "constitutions ranked by DFT": 1, "forms that DFT began to relax": 1}, "its_clusters_with_outer_waters": [{"hydrogen_bonds_given_to_the_outer_waters": 0, "hydrogen_bonds_taken_from_them": 6, "ωB97M-V_charge_on_them_e": -0.44, "ωB97M-V_chemical_potential_less_that_with_no_outer_waters_kJ_per_mol": -21.5}, {"hydrogen_bonds_given_to_the_outer_waters": 0, "hydrogen_bonds_taken_from_them": 6, "ωB97M-V_charge_on_them_e": -0.46, "ωB97M-V_chemical_potential_less_that_with_no_outer_waters_kJ_per_mol": -17.7}, {"hydrogen_bonds_given_to_the_outer_waters": 0, "hydrogen_bonds_taken_from_them": 5, "ωB97M-V_charge_on_them_e": -0.42, "ωB97M-V_chemical_potential_less_that_with_no_outer_waters_kJ_per_mol": -10.9}]}, {"species": "[Bi(C₂H₄NO₂)₂(H₂O)₃]⁺", "spin": "singlet", "coordination_number": 7, "shape": "irregular, and nearest to pentagonal bipyramidal", "bonds_to_the_centre": [{"donor": "carboxyl O of C₂H₄NO₂", "B3LYP-D4_lengths_Å": [2.265, 2.302], "ωB97M-V_bond_orders": [0.44, 0.4]}, {"donor": "amine N of C₂H₄NO₂", "B3LYP-D4_lengths_Å": [2.443, 2.505], "ωB97M-V_bond_orders": [0.39, 0.34]}, {"donor": "H₂O", "B3LYP-D4_lengths_Å": [2.683, 2.721, 2.769], "ωB97M-V_bond_orders": [0.15, 0.14, 0.12]}], "ωB97M-V_charges_e": {"Bi": 1.71, "C₂H₄NO₂, on average": -0.48, "H₂O, on average": 0.08}, "most_positive_proton": {"on": "O", "ωB97M-V_charge_e": 0.426, "B3LYP-D4_bond_length_Å": 0.971}, "ωB97M-V_levels_eV": {"highest filled": -9.919, "lowest empty": 0.538}, "ωB97M-V_dipole_D": 19.58, "ωB97M-V_SMD_solvation_energy_kJ_per_mol": -436.1, "B3LYP-D4_zero_point_energy_kJ_per_mol": 552.8, "symmetry_number": 0.5, "searched": {"relaxations by the learned potential": 264, "constitutions ranked by DFT": 32, "forms that DFT began to relax": 9}, "other_forms": [{"form": "[Bi(C₂H₄NO₂)₂(H₂O)₂]⁺", "spin": "singlet", "shape": "octahedral", "donors": {"amine N of C₂H₄NO₂": 2, "carboxyl O of C₂H₄NO₂": 2, "H₂O": 2}, "free_energy_above_it_with_no_outer_waters_kJ_per_mol": {"ωB97M-V": -4.0, "PBE0-D3(BJ)": -5.6, "r²SCAN-D4": -2.7, "LC-ωPBE-D3(BJ)": -7.6}}, {"form": "[Bi(C₂H₄NO₂)(C₂H₅NO₂)(OH)(H₂O)₃]⁺", "spin": "singlet", "shape": "pentagonal bipyramidal", "donors": {"carboxyl O of C₂H₅NO₂": 1, "amine N of C₂H₄NO₂": 1, "carboxyl O of C₂H₄NO₂": 1, "H₂O": 3, "OH": 1}, "the_ligands'_movable_protons_are_on": {"amine N": 1}, "free_energy_above_it_with_no_outer_waters_kJ_per_mol": {"ωB97M-V": 12.0, "PBE0-D3(BJ)": 13.3, "r²SCAN-D4": 6.6, "LC-ωPBE-D3(BJ)": 16.0}}], "B3LYP-D4_harmonic_wavenumbers_cm⁻¹": "26 33 43 51 55 62 65 77 83 88 116 127 135 138 152 162 170 179 206 236 244 253 263 302 341 346 379 385 393 412 493 508 536 566 582 587 613 716 724 909 913 931 940 1036 1062 1086 1088 1158 1163 1309 1312 1343 1346 1376 1380 1423 1426 1561 1572 1574 1581 1584 1645 1659 3072 3079 3130 3139 3482 3487 3560 3563 3705 3747 3758 3815 3827 3837", "B3LYP-D4_atoms_Å": "Bi 0.000 0.000 0.000; N 0.240 2.096 -1.351; C 0.595 1.774 -2.735; C 1.386 0.471 -2.844; O 1.326 -0.349 -1.848; O 2.022 0.234 -3.878; H -0.626 2.637 -1.302; H 0.970 2.658 -0.905; H -0.327 1.628 -3.318; H 1.171 2.577 -3.218; N -0.502 -2.277 -0.731; C -1.372 -2.264 -1.912; C -2.225 -0.999 -2.001; O -1.851 0.026 -1.306; O -3.206 -0.981 -2.749; H 0.371 -2.774 -0.918; H -0.957 -2.744 0.058; H -2.036 -3.139 -1.942; H -0.749 -2.283 -2.819; O -1.849 -0.999 1.727; O 2.026 -1.508 0.904; O -1.761 1.789 1.169; H -1.448 -1.375 2.527; H -2.185 -0.126 1.999; H 2.511 -1.049 1.610; H 2.682 -1.644 0.201; H -2.354 2.194 0.516; H -1.322 2.537 1.605", "forms_compared_with_outer_waters": {"about": "Each is from its own search, and as DFT left it. Their free energies are by ωB97M-V and the learned potential's vibrations, and are unsure by about 10 kJ/mol. ", "forms": [{"form": "[Bi(C₂H₄NO₂)₂(H₂O)₄]⁺", "spin": "singlet", "shape": "square antiprismatic", "donors": {"amine N of C₂H₄NO₂": 2, "carboxyl O of C₂H₄NO₂": 2, "H₂O": 4}, "free_energy_kJ_per_mol": 0}, {"form": "[Bi(C₂H₄NO₂)(C₂H₅NO₂)(OH)(H₂O)₃]⁺", "spin": "singlet", "shape": "pentagonal bipyramidal", "donors": {"carboxyl O of C₂H₅NO₂": 1, "amine N of C₂H₄NO₂": 1, "carboxyl O of C₂H₄NO₂": 1, "H₂O": 3, "OH": 1}, "the_ligands'_movable_protons_are_on": {"amine N": 1}, "free_energy_kJ_per_mol": 12}, {"form": "[Bi(C₂H₄NO₂)(C₂H₅NO₂)(OH)(H₂O)₄]⁺", "spin": "singlet", "shape": "dodecahedral", "donors": {"carboxyl O of C₂H₅NO₂": 1, "amine N of C₂H₄NO₂": 1, "carboxyl O of C₂H₄NO₂": 1, "H₂O": 4, "OH": 1}, "the_ligands'_movable_protons_are_on": {"amine N": 1}, "free_energy_kJ_per_mol": 32}]}, "its_clusters_with_outer_waters": [{"its_form_in_this_cluster": {"form": "[Bi(C₂H₄NO₂)₂(H₂O)₄]⁺", "spin": "singlet", "shape": "square antiprismatic", "donors": {"amine N of C₂H₄NO₂": 2, "carboxyl O of C₂H₄NO₂": 2, "H₂O": 4}}, "hydrogen_bonds_given_to_the_outer_waters": 7, "hydrogen_bonds_taken_from_them": 5, "ωB97M-V_charge_on_them_e": 0.17, "B3LYP-D4_bonds_to_the_centre_Å": {"carboxyl O of C₂H₄NO₂": [2.36, 2.363], "amine N of C₂H₄NO₂": [2.478, 2.509], "H₂O": [2.656, 2.673, 2.683, 2.714]}, "ωB97M-V_chemical_potential_less_that_with_no_outer_waters_kJ_per_mol": -20.0}], "the_first_cluster's_B3LYP-D4_atoms_Å": "Bi 0.000 0.000 0.000; N 0.586 1.941 -1.479; C 1.056 1.517 -2.799; C 1.732 0.152 -2.740; O 1.471 -0.599 -1.749; O 2.497 -0.195 -3.671; H -0.220 2.563 -1.552; H 1.318 2.445 -0.975; H 0.192 1.409 -3.475; H 1.747 2.242 -3.255; N -1.110 -1.859 -1.205; C -1.942 -1.351 -2.296; C -2.600 -0.028 -1.910; O -2.002 0.692 -1.039; O -3.670 0.310 -2.455; H -0.409 -2.538 -1.522; H -1.685 -2.331 -0.504; H -2.720 -2.067 -2.601; H -1.304 -1.149 -3.171; O -1.755 -1.105 1.659; O 1.536 -2.054 0.787; O -0.670 2.159 1.428; H -1.546 -0.613 2.482; H -2.699 -0.890 1.470; H 1.425 -2.762 0.107; H 2.450 -1.710 0.642; H -1.618 2.470 1.368; H -0.113 2.940 1.289; O -4.902 1.605 -0.376; H -5.806 1.891 -0.575; H -4.525 1.261 -1.224; O 1.199 -3.767 -1.346; H 1.233 -4.733 -1.299; H 1.709 -3.519 -2.154; O 2.237 1.138 1.032; H 2.952 0.483 0.840; H 2.129 1.115 1.995; O -3.639 1.077 3.623; H -3.971 0.436 2.958; H -2.712 0.811 3.781; O -3.242 2.884 1.506; H -3.802 2.498 0.798; H -3.444 2.341 2.303; O 4.933 -0.778 -2.135; H 5.122 -1.723 -2.349; H 4.183 -0.550 -2.718; O -0.781 0.558 3.707; H -0.605 1.210 2.994; H -0.007 -0.055 3.695; O 2.587 -2.968 -3.609; H 2.560 -1.980 -3.678; H 2.251 -3.304 -4.454; O 5.175 -3.460 -2.826; H 4.240 -3.415 -3.139; H 5.153 -4.045 -2.053; O -4.412 -0.444 1.389; H -5.076 -1.146 1.324; H -4.677 0.249 0.735; O 3.980 -0.855 0.393; H 4.734 -1.052 0.969; H 4.342 -0.821 -0.536; O 1.237 -1.313 3.488; H 2.135 -1.024 3.711; H 1.303 -1.648 2.567"}], "run_times": ["a search by a learned potential (OrbMol-v2, with a cheap continuum), with single points by B3LYP-D4 in C-PCM water in PySCF, 4 runs (3 to 28 atoms): 18 to 642 s each on 8 vCPUs (AMD EPYC).", "relaxation of the likeliest forms by B3LYP-D4 in C-PCM water, in PySCF, 3 runs (25 atoms): 789 to 1,224 s each on 8 vCPUs (AMD EPYC).", "a search by a learned potential (OrbMol-v2, with a cheap continuum), with single points and forces by B3LYP-D4 in C-PCM water in PySCF, 2 runs (28 to 31 atoms): 732 to 1,132 s each on 8 vCPUs (Intel Xeon).", "relaxation of the likeliest forms by B3LYP-D4 in C-PCM water, in PySCF, 2 runs (31 to 37 atoms): 1,026 to 1,631 s each on 16 vCPUs (AMD EPYC).", "relaxation of the likeliest forms by B3LYP-D4 in C-PCM water, in PySCF, 2 runs (3 to 9 atoms): 17 to 30 s each on 4 vCPUs (AMD EPYC).", "vibrations by B3LYP-D4 in C-PCM water, in PySCF, 2 runs (3 to 9 atoms): 5 to 64 s each on 4 vCPUs (AMD EPYC, Intel Xeon).", "def2-TZVPD single points in PySCF, in four functionals in SMD water, and in ωB97M-V also in C-PCM and a vacuum, 12 runs (3 to 25 atoms): 11 to 1,151 s each on 4 vCPUs (AMD EPYC, Intel Xeon).", "def2-TZVPD single points in PySCF, in four functionals in SMD water, and in ωB97M-V also in C-PCM and a vacuum, 6 runs (25 to 31 atoms): 501 to 1,342 s each on 8 vCPUs (AMD EPYC, Intel Xeon).", "vibrations by B3LYP-D4 in C-PCM water, in PySCF, 6 runs (22 to 31 atoms): 453 to 1,642 s each on 16 vCPUs (AMD EPYC).", "a search for forms with more bound waters by a learned potential (OrbMol-v2, with a cheap continuum), with single points by B3LYP-D4 in C-PCM water in PySCF, 2 runs (28 to 34 atoms): 74 to 168 s each on 8 vCPUs (AMD EPYC, Intel Xeon).", "a search of outer waters by a learned potential (OrbMol-v2, with a cheap continuum), 9 runs (45 to 70 atoms): 614 to 1,633 s each on 32 vCPUs (AMD EPYC, Intel Xeon).", "relaxation with outer waters by B3LYP-D4 in C-PCM water, in PySCF, 5 runs (45 to 61 atoms): 525 to 1,923 s each on 16 vCPUs (AMD EPYC).", "def2-TZVPD single points in PySCF, in three functionals in SMD water, 5 runs (58 to 67 atoms): 1,033 to 2,167 s each on 32 vCPUs (AMD EPYC, Intel Xeon).", "relaxation with outer waters by B3LYP-D4 in C-PCM water, in PySCF, 4 runs (64 to 70 atoms): 646 to 1,250 s each on 32 vCPUs (AMD EPYC, Intel Xeon).", "vibrations with outer waters by B3LYP-D4 in C-PCM water, in PySCF, 10 runs (45 to 64 atoms): 1,414 to 3,562 s each on 32 vCPUs (AMD EPYC, Intel Xeon).", "def2-TZVPD single points in PySCF, in three functionals in SMD water, 3 runs (45 atoms): 602 to 894 s each on 16 vCPUs (AMD EPYC).", "a search by a learned potential (OrbMol-v2, with a cheap continuum), with single points and forces by B3LYP-D4 in C-PCM water in PySCF (37 atoms): 1,443 s on 16 vCPUs (Intel Xeon).", "def2-TZVPD single points in PySCF, in three functionals in SMD water (70 atoms): 1,051 s on 60 vCPUs (AMD EPYC)."]}